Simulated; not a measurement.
{"formula": "CaMoO3", "space_group": "P2_1/c", "property": "relaxed structure and formation energy", "method": {"name": "r²SCAN+U (U = 2.7 eV on Mo)", "program": "our DFT code", "known_error": "On oxides and halides with a U in our tests, it missed measured formation enthalpies by 0.03 eV per atom and volumes by 1% on average."}, "notes": ["A learned potential took the relaxation's first steps, and DFT finished it. No distortion of lower symmetry was looked for, except any that an order of spins or orbitals brings, so the crystal may be unstable against one.", "The hull is built from a list of measured and predicted phases of these elements, in the same method. Most of those were relaxed by a learned potential and then loosely by DFT, which in a few left the potential's cell as it was.", "The energies of the metals with a U, and of O₂, F₂ and Cl₂, each have a shift that is fitted to measured formation enthalpies.", "A label such as Mo1 counts that element's sites, in the structure's order.", "The formation energy is relative to fcc Ca, Mo's fitted energy and O₂'s fitted energy.", "In r²SCAN+U, our DFT code puts Mo₂O₃, of which our lists have no measured sample, 0.2 eV per Mo below a mixture of Mo and MoO₂, with the metal at its fitted energy. VASP, whose U acts on other orbitals, puts it 0.1 eV above. So the energy of a reaction in which trivalent Mo changes its valence is unsure by a few tenths of an eV per Mo, which can bear on the energy above the hull. The U also works against Mo–Mo bonds, and removes the pairs of MoO₂'s measured structure.", "The gap in r²SCAN+U may be too narrow, but a U on Mo or W can also open a gap in a crystal that is really a metal.", "r²SCAN+U can choose the wrong magnetic order, or give one to a crystal that really has none.", "With a U, an order of the d orbitals can distort a crystal far more than it really does."], "caution": "Some of these results are doubtful; see the notes after them.", "values": {"formation_energy_eV_per_atom": -2.637, "energy_above_hull_meV_per_atom": 0, "band_gap_eV": 1.18, "gap_is_direct": false, "least_direct_gap_eV": 1.2, "density_g_per_cm3": 5.1, "volume_Å3_per_atom": 12.0, "magnetic_order": "antiferromagnetic", "kind_of_order_is_decided_in_this_method": true, "net_moment_μB_per_formula_unit": 0.0, "dimensions_of_bonding": 3, "is_polar": false, "nearest_neighbours_Å": {"Mo–O": 2.0, "Ca–O": 2.34}, "neighbours": {"Ca": "8 O at 2.34 to 2.74 Å [1 more O at 3.20 Å]", "Mo1": "6 O (2 at 2.00, 2 at 2.01 and 2 at 2.09 Å) [MoO₆ octahedron]", "Mo2": "6 O (2 at 2.00, 2 at 2.01 and 2 at 2.09 Å) [MoO₆ octahedron]", "O1": "2 Mo at 2.01 and 2.09 Å (149° apart) and 3 Ca (1 at 2.35, 1 at 2.58 and 1 at 2.74 Å)", "O2": "2 Mo at 2.00 and 2.01 Å (148° apart) and 2 Ca at 2.35 and 2.44 Å", "O3": "2 Mo at 2.00 and 2.09 Å (149° apart) and 3 Ca (1 at 2.34, 1 at 2.60 and 1 at 2.72 Å)"}, "shortest_distances_of_other_pairs_Å": {"Ca–Mo": 3.19, "Ca–Ca": 3.82, "Mo–Mo": 3.86}, "lowest_mixture_of_other_formulas": [{"formula": "Ca3Mo2O7", "space_group": "Cmc2_1", "share_of_atoms": 0.48, "formation_energy_eV_per_atom": -2.734, "structure_is_from": "the Materials Project"}, {"formula": "CaMo2O4", "space_group": "Pnma", "share_of_atoms": 0.28, "formation_energy_eV_per_atom": -2.387, "structure_is_from": "the Materials Project"}, {"formula": "CaMoO4", "space_group": "I4_1/a", "share_of_atoms": 0.24, "formation_energy_eV_per_atom": -2.662, "structure_is_from": "the Materials Project"}], "energy_above_that_mixture_meV_per_atom": -17}, "measured": ["Measured at an unlisted temperature, in space group Pnma: a = 5.582 Å, b = 7.780 Å and c = 5.451 Å (Journal of Solid State Chemistry 179, 1636, 2006; COD 1528660). The relaxed volume is 1.3% larger. The relaxed crystal is less symmetric than the measured one: its cell's shape differs by strains of up to 1.5%, and its atoms are displaced by up to 0.10 Å.", "Measurements find no magnetic order (quoted by Bakradze and Kuzmin, Materials, 2022).", "Measured on CaMoO3 (perovskite type, Pnma): density 5.171 g/cm³ (X-ray cell volume).", "Measured on CaMoO3 (Pnma): formation enthalpy -296 kcal/mol (298 K).", "Measured on CaMoO3 (Pnma): volume 11.84 Å³/atom (diffraction)."], "structure": {"cell": {"a": 7.711, "b": 5.466, "c": 5.692, "beta": 90.03}, "sites": [["Ca", "4e", 0.2498, 0.0164, 0.4458], ["Mo", "2a", 0, 0, 0], ["Mo", "2b", 0.5, 0, 0], ["O", "4e", 0.0518, 0.1933, 0.7089], ["O", "4e", 0.2497, 0.5951, 0.5308], ["O", "4e", 0.4514, 0.2037, 0.6957]], "relaxed_in": "r²SCAN+U (U = 2.7 eV on Mo)", "before_relaxation": {"source": "a measured one from the Crystallography Open Database", "space_group": "Pnma", "cell": {"a": 5.582, "b": 7.78, "c": 5.451}, "sites": [["Ca", "4c", 0.0454, 0.25, 0.4895], ["Mo", "4a", 0, 0, 0], ["O", "4c", 0.478, 0.25, 0.581], ["O", "8d", 0.2069, 0.5423, 0.7045]]}}, "notes_on_the_results": {"notes": ["The crystal's structure is within 0.1 Å of space group Pnma.", "The crystal's relaxation began in space group Pnma with 20 atoms in the primitive cell, and didn't keep that symmetry.", "Occupations of the d shells' natural orbitals, out of 1 for each spin, with U = 2.7 eV on Mo: Mo1, majority 0.97, 0.95, 0.38, 0.33, 0.31 and minority 0.33, 0.31, 0.24, 0.20, 0.17; Mo2, majority 0.97, 0.95, 0.37, 0.33, 0.31 and minority 0.33, 0.31, 0.25, 0.19, 0.17.", "The electrons with a U may settle in several states, and this is the lowest that a search found in this cell. The orbitals with a U have less symmetry than the starting structure, and the atoms were free to follow.", "The band gap is indirect, from the zone-boundary point k = (0.5, 0.5, −0.5) to the zone-boundary point k = (0, 0.5, 0.5). The least direct gap lies at the zone-boundary point k = (0, 0.5, 0.5). Here k is in the reciprocal axes of the conventional cell."]}, "run_times": {"relaxation_and_ground_state": ["Our DFT code, r²SCAN+U single point, 10 runs (20 atoms): from 12 s (24 k-points, spin-polarised, light settings) to 1.9 min (36 k-points, spin-polarised) on 4 vCPUs (AMD EPYC), summing to 4.8 min.", "Our DFT code, r²SCAN+U single point, 24 runs (spin-polarised): from 13 s (20 atoms, 80 k-points, light settings) to 2.9 min (40 atoms, 40 k-points, light settings) on 16 vCPUs, summing to 28 min.", "Our DFT code, r²SCAN+U search for the lowest filling of the orbitals, 3 runs (20 atoms, spin-polarised, light settings): from 13 s (12 k-points) to 12 min (18 k-points) on 4 vCPUs (AMD EPYC), summing to 14 min.", "Our DFT code, r²SCAN+U relaxation, 6 runs (20 atoms, spin-polarised): from 60 s (72 k-points, 3 steps) to 5.8 min (36 k-points, 12 steps) on 16 vCPUs, summing to 13 min.", "Our DFT code, r²SCAN+U single point with band energies, 2 runs (20 atoms, 160 k-points, spin-polarised): 48 s (bands at 146 k-points) and 72 s (bands at 43 k-points) on 16 vCPUs.", "Together these used 13 vCPU-hours."]}}